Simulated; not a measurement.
{"formula": "SrZnO2", "space_group": "Pna2_1", "property": "Seebeck coefficient against doping and temperature", "of": {"carriers": "holes"}, "method": {"name": "Boltzmann equation at a constant relaxation time, on HSE06's bands with spin–orbit coupling, as our own script fitted them to its levels and r²SCAN's", "program": "The DFT code and BoltzTraP2 26.3.1", "known_error": "In our only tests with gaps over 1 eV in r²SCAN, on three oxides and TiCoSb, whose gaps reach 2.2 eV, it fell short of all 14 measured coefficients, typically by a third."}, "notes": ["BoltzTraP2 interpolated the bands from 109 k-points that symmetry leaves distinct, and misses further points near the edges by about 2 meV.", "Each mass is that of one parabolic band with as many holes and the same conductivity or Seebeck coefficient.", "The values without an axis are for grains of all orientations side by side.", "While one sign of carrier conducts, the coefficient depends on how the relaxation time changes with energy, and not on its length. The second set of values has scattering in proportion to the density of states, which in doped crystals missed measurements by more, nearly always falling short, and sometimes had the wrong sign.", "Doping only moves the Fermi level in the static crystal's bands, which is crude at 10²¹ per cm³. Phonon drag and polarons are left out, and whether the crystal can be so doped or so heated isn't calculated.", "The remaining notes are on the crystal's structure and ground state.", "The gap of an oxide of Zn, Cd, In or tetravalent Sn in r²SCAN is often half the real one."], "caution": "Some of these results are doubtful; see the notes after them.", "values": {"net_doping_per_cm3": [1e+18, 1e+19, 1e+20, 1e+21], "seebeck_coefficient_microvolt_per_K": {"300 K": [804, 606, 408, 214], "600 K": [863, 665, 466, 268], "900 K": [888, 690, 491, 292]}, "seebeck_coefficient_with_scattering_by_density_of_states_microvolt_per_K": {"300 K": [768, 570, 374, 194], "600 K": [843, 645, 447, 250], "900 K": [874, 676, 478, 279]}, "seebeck_coefficient_by_axis_microvolt_per_K": {"a": {"300 K": [807, 609, 411, 214], "600 K": [869, 671, 472, 274], "900 K": [900, 701, 503, 304]}, "b": {"300 K": [804, 606, 408, 217], "600 K": [878, 680, 482, 284], "900 K": [902, 704, 506, 306]}, "c": {"300 K": [803, 605, 407, 212], "600 K": [853, 654, 456, 256], "900 K": [874, 675, 477, 277]}}, "conductivity_over_relaxation_time_1e18_per_ohm_m_s": {"300 K": [0.0028, 0.028, 0.28, 2.7], "600 K": [0.0025, 0.025, 0.25, 2.5], "900 K": [0.0022, 0.022, 0.22, 2.1]}, "conductivity_over_relaxation_time_by_axis_1e18_per_ohm_m_s": {"a": {"300 K": [0.0022, 0.022, 0.22, 2.2], "600 K": [0.002, 0.02, 0.2, 2.0], "900 K": [0.0018, 0.018, 0.18, 1.8]}, "b": {"300 K": [0.0018, 0.018, 0.18, 1.8], "600 K": [0.0018, 0.018, 0.18, 1.8], "900 K": [0.0016, 0.016, 0.16, 1.6]}, "c": {"300 K": [0.0044, 0.044, 0.44, 4.3], "600 K": [0.0037, 0.037, 0.37, 3.6], "900 K": [0.0031, 0.031, 0.3, 3.0]}}, "fermi_level_below_the_valence_band_top_eV": {"300 K": [-0.18, -0.12, -0.06, 0.01], "600 K": [-0.41, -0.29, -0.17, -0.05], "900 K": [-0.66, -0.48, -0.3, -0.11]}, "conductivity_mass_in_electron_masses": {"300 K": [10, 10, 10, 10], "600 K": [11, 11, 11, 11], "900 K": [13, 13, 13, 13]}, "seebeck_mass_in_electron_masses": {"300 K": [11, 11, 11, 11], "600 K": [8.7, 8.7, 8.7, 8.5], "900 K": [7.1, 7.1, 7.1, 6.9]}, "highest_power_factor_over_relaxation_time_1e10_W_per_m_K2_s": {"300 K": 12, "600 K": 18, "900 K": 18}, "doping_at_that_power_factor_per_cm3": {"300 K": 1e+21, "600 K": 1e+21, "900 K": 1e+21}, "seebeck_coefficient_at_that_power_factor_microvolt_per_K": {"300 K": 214, "600 K": 268, "900 K": 292}, "gap_of_these_bands_eV": 3.62}, "structure": {"cell": {"a": 6.274, "b": 7.218, "c": 5.542}, "sites": [["Sr", "4a", 0.1265, 0.1138, 0], ["Zn", "4a", 0.0728, 0.6309, 0.013], ["O", "4a", 0.0185, 0.5996, 0.3608], ["O", "4a", 0.1132, 0.1506, 0.4434]], "relaxed_in": "r²SCAN", "starting_structure": "a calculated one from the Alexandria database"}, "ground_state": {"method": "r²SCAN", "program": "dft", "energy_above_hull_meV_per_atom": 87, "magnetic_order": "none"}, "notes_on_the_results": {"notes": ["The holes are so heavy that they may hop rather than move in bands, which the calculation assumes.", "The bands are r²SCAN's, corrected by a fit to HSE06's own levels at 38 k-points. Near the edges the fit misses a point that is left out of it by about 3 meV, on average.", "The bands have a gap of 3.62 eV, against a gap of 2.50 eV in r²SCAN with spin–orbit coupling.", "Within 0.3 eV of their top, the valence bands have maxima at Γ (one valley), at the zone-boundary point k = (0, 0.5, 0.5) (one valley, in one spin–orbit branch, 0.06 eV lower), at the zone-boundary point k = (0.5, 0.5, 0) (one valley, 0.07 eV lower), at the zone-boundary point k = (0, 0.5, 0.5) (one valley, in one spin–orbit branch, 0.08 eV lower) and further off at other points. Here k is in the reciprocal axes of the conventional cell. Valleys with a barrier of under 15 meV between them count as one. Where the coupling parts the spins, a valley that is named for a point may lie beside it.", "The highest power factor is sought among the dopings of 10¹⁷ to 10²¹ per cm³ that give the coefficient the carriers' own sign, and leave the Fermi level within 0.5 eV of the gap. At 300, 600 and 900 K it is still rising at one of those limits.", "The remaining notes are on the crystal's structure and ground state.", "The crystal lies 87 meV per atom above another structure of this formula, a measured one (COD 1540012) in space group Pnma."]}, "run_times": {"this_property": ["r²SCAN+SOC single point with band energies, 5 runs (16 atoms, 36 k-points): from 13 s (bands at 8 k-points) to 47 s (bands at 65 k-points) on 16 vCPUs, summing to 2.2 min.", "Gaussian-process model of a hybrid's correction to the bands, 3 runs: 1 to 2 s each on 4 vCPUs (Intel Xeon), summing to 4 s.", "HSE06+SOC single point with band energies, 3 runs (16 atoms, 3×3×3 k-mesh, light settings): from 2.0 min (bands at 12 k-points) to 3.0 min (bands at 9 k-points) on 16 vCPUs (AMD EPYC), summing to 7.6 min.", "BoltzTraP2, band interpolation and Boltzmann transport (16 atoms, 30 bands, 109 irreducible k-points): 7 s on 4 vCPUs (Intel Xeon).", "BoltzTraP2, band interpolation and search for valleys (16 atoms, 30 bands, 109 irreducible k-points): 3 s on 4 vCPUs (Intel Xeon).", "Together these used 2.6 vCPU-hours."]}}